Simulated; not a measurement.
{"formula": "ZnBr2", "space_group": "I4_1/acd", "property": "point defect", "of": {"defect": "interstitial Zn"}, "method": {"name": "r²SCAN+rVV10 supercell at one k-point, searched from several starting structures in PBEsol, corrected for its size, and set against HSE06's band edges", "program": "VASP 6.6.1, with our DFT code for the band edges and the permittivity, and pydefect 0.10.1 for the correction"}, "notes": ["Charges from +2 to 0 were calculated, in a supercell of 48 atoms whose images lie 11.2 Å apart. There, at one mean-value k-point, away from Γ, VASP relaxed nine defect structures with PBEsol, and then, with r²SCAN+rVV10, the best at each charge that the defect held. A relaxation stops, often at its first step in the second functional, once it is predicted to gain under 4 meV more in the first or 8 meV in the second, and that gain is counted. One that runs out of steps may have up to 50 meV left. The size correction (after Kumagai and Oba) uses a static permittivity of 4.9 to 5.4 by axis.", "The remaining notes are on the crystal's structure and ground state.", "The gap of a halide in r²SCAN+rVV10 is typically 25 to 35% too narrow, by our tests."], "caution": "Some of these results are doubtful; see the notes after them.", "structure": {"origin_choice": 2, "cell": {"a": 11.204, "c": 21.837}, "sites": [["Zn", "32g", 0.1159, 0.1244, 0.3128], ["Br", "16d", 0, 0.25, 0.0042], ["Br", "16e", 0.2429, 0, 0.25], ["Br", "32g", 0.0082, -0.0015, 0.8755]], "relaxed_in": "r²SCAN+rVV10", "starting_structure": "a measured one from the Crystallography Open Database"}, "values": {"host_band_gap_eV": 4.51, "stable_charges": [2, 1, 0], "further_charges_may_be_stable": true, "transition_levels": [{"charges": "+2/+1", "above_valence_band_eV": 2.37, "below_conduction_band_eV": 2.14}, {"charges": "+1/0", "above_valence_band_eV": 2.6, "below_conduction_band_eV": 1.91}], "formation_energy_with_fermi_level_at_valence_band_top_eV": {"+2": -2.81, "+1": -0.44, "0": 2.16}, "formation_energy_with_fermi_level_in_mid_gap_eV": 1.7, "growth_for_these_energies": {"favours_the_defect": "most", "chemical_potentials_from_elements_at_0_K_eV": {"Zn": 0.0}, "in_equilibrium_with": ["elemental Zn"]}, "opposite_growth": {"chemical_potentials_from_elements_at_0_K_eV": {"Zn": -0.87}, "in_equilibrium_with": ["Br₂ gas at 1000 K and 1 bar"], "adds_to_formation_energy_eV": 0.88}, "unpaired_electrons": {"+2": 0, "+1": 1, "0": 0}, "capture_of_a_carrier": {"charge_before": 1, "captures": "hole", "zero_phonon_line_eV": 2.37, "relaxation_energy_eV": 1.04, "mean_phonon_energy_meV": 16, "huang_rhys_factor": 64.1, "classical_barrier_to_nonradiative_capture_eV": 0.42, "emission_peak_if_radiative_eV": 1.33, "emission_width_at_300_K_eV": 0.56}}, "ground_state": {"method": "r²SCAN+rVV10", "program": "our DFT code", "energy_above_hull_meV_per_atom": 0, "magnetic_order": "none"}, "notes_on_the_results": {"notes": ["Aligned by the mean electrostatic potential, HSE06's valence-band top lies 0.48 eV below r²SCAN+rVV10's, and its conduction-band bottom 0.30 eV above r²SCAN+rVV10's, whose gap is 3.73 eV with the supercell's settings. Unless it is said below, a deep level stays put while those edges move, so its depth changes by that edge's shift.", "At a charge of +2, it has 5 Br at 2.39 to 2.73 Å. At a charge of +1, with one unpaired electron and 49% of the atoms' spin on one Zn, it has 5 Br at 2.48 to 2.95 Å and 2 Zn at 2.80 to 2.93 Å. At a charge of 0, it has 2 Zn at 2.46 to 2.59 Å and 2 Br at 2.55 to 2.97 Å.", "At a charge of +1 the defect can capture a hole from the valence-band top, which frees 2.37 eV. The atoms then move, by 7.1 amu^½ Å in mass-weighted distance, and give 1.04 eV to phonons, so the emission peaks at 1.33 eV. Of that relaxation, 0.18 eV is the correction for the cell's size, mostly for the ions' polarisation beyond it. The motion and its forces are only those within the cell. By the forces that set off that motion, the phonons' mean energy is 16 meV, and so the Huang–Rhys factor is 64. That makes the band 0.31 eV wide at half its height in the cold, and 0.56 eV at 300 K. The two states' parabolas cross 0.42 eV up, which is the classical barrier to capture without light. Any error in HSE06's gap passes into these energies. Stiff modes rule the phonons' mean energy, so the Huang–Rhys factor is a lower bound. The hole is taken from its band's edge, though by this method it first traps itself in this crystal, by 0.34 eV, which would lower the zero-phonon line by as much. In our tests in GaN, this method's emission peaks were 0.15 to 0.9 eV too low.", "No run was made at a negative charge, since the search stops where PBEsol shows no level of the defect's own for more electrons, so such a state isn't ruled out.", "Br₂ is taken as no richer than at 1000 K and 1 bar, and all else is at 0 K. With the Fermi level less than 1.41 eV above the valence-band top its energy is below zero, so it would form until it had pushed the Fermi level back.", "The charge +1 is stable by only 0.11 eV, which is within this method's error, so it may not be stable at all. Each charge's spin was chosen at a k-point that splits degenerate levels, and in PBEsol unless another came close there, so a higher one may be the true one. Only its likeliest places were calculated, so a lower one may have been missed. Only the nearest neighbours are listed, so longer bonds may be left out. HSE06 often makes so wide a gap too narrow, by a few tenths of an eV or, in the widest, by over 2 eV, so levels may lie further from one edge or both than is given, and one just inside the true gap may be missed. The edges' error also passes into the formation energies of charged states, and of those with a shallow or localised carrier.", "Another form of this crystal is 1 meV per atom lower, so this one may be unstable to a distortion that this supercell can't hold."], "on_the_method": {"known_error": "This sort of defect wasn't checked systematically, but donors' levels deeper than 0.1 eV were 0.4 eV from measured ones on average, and anion vacancies' 0.6 eV; formation energies were 0.5 eV off for Schottky and Frenkel pairs, nearly all in halides, and a like calculation of neutral oxygen vacancies was 0.8 eV off."}}, "run_times": {"this_property": ["Our DFT code, r²SCAN single point (48 atoms, 2×2×2 k-mesh): 24 s on 4 vCPUs (AMD EPYC).", "Our DFT code, r²SCAN single point (48 atoms, 32 k-points): 14 s on 16 vCPUs (AMD EPYC).", "Our DFT code, r²SCAN single point with band energies, 3 runs (48 atoms): from 7 s (2×2×2 k-mesh, bands at 3 k-points) to 24 s (2×2×2 k-mesh, bands at 20 k-points) on 16 vCPUs (AMD EPYC), summing to 40 s.", "Our DFT code, HSE06 single point (48 atoms, 9 k-points): 2.9 min on 32 vCPUs (Intel Xeon).", "Our DFT code, r²SCAN DFPT Γ-point phonons, permittivity and Born charges with their ground state (48 atoms, 2×2×2 k-mesh, further k-points of its own for the field's response): 82 s on 16 vCPUs (AMD EPYC).", "pydefect, finite-size charge corrections, 10 runs: 2 to 3 s each on 4 vCPUs, summing to 21 s.", "Its runs, timed or not, include those on the perfect crystal, and any on an element, but not those behind its hull of competing phases."]}}